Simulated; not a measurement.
{"formula": "AlP", "space_group": "F-43m", "property": "the elastic constants, and the bulk, shear and Young's moduli", "method": {"name": "small strains, starting from the crystal as relaxed in revPBE", "program": "our DFT code", "run_in": "revPBE", "as_run": ["Our DFT code strained the relaxed crystal, in revPBE."], "in_general": "The cell is strained slightly along each independent direction, its atoms are relaxed, and the elastic constants are read from the stresses, in the ground state's own method and magnetic order. The moduli are Hill's means for a dense polycrystal at 0 K. They say how a perfect crystal gives at first, and nothing of when it yields or breaks. Our DFT code, VASP or ABINIT gives the forces and stresses, and our own scripts fit the constants to them. Outside our DFT code they also relax the atoms, and they correct VASP's stress for its cutoff."}, "notes": ["Our DFT code strained the relaxed crystal, in revPBE."], "values": {"bulk_modulus_in_GPa": 80, "shear_modulus_in_GPa": 47, "Young's_modulus_in_GPa": 117}, "structure": {"cell": {"a": 5.535}, "sites": [["Al", "4a", 0, 0, 0], ["P", "4c", 0.25, 0.25, 0.25]], "relaxed_in": "revPBE", "starting_structure": "a measured one from the Crystallography Open Database"}, "notes_on_the_results": {"notes": ["Elastic constants in GPa (atoms relaxed under strains of about 1%): C₁₁ = 123, C₁₂ = 58.2, C₄₄ = 60.0.", "A polycrystal, by Hill's mean: bulk modulus 79.7 GPa, shear modulus 46.8 GPa, Young's modulus 117 GPa, Poisson's ratio 0.25."]}, "run_times": {"this_calculation": ["Our DFT code, revPBE relaxation in a fixed cell for the elastic constants, 2 runs (2 atoms, 432 k-points, 3 steps): 3 to 7 s each on 4 vCPUs (Intel Xeon)."]}}